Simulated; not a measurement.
{"formula": "MnAsSe", "space_group": "P2_1/c", "property": "plasma frequency and Fermi velocity", "method": {"name": "r²SCAN", "program": "The DFT code and BoltzTraP2 26.3.1", "known_error": "In our tests on 28 metals, its plasma frequencies missed the measured ones by 13% in the median and were mostly too high, most of all in the magnets Fe and FeSn, at 1.7 and 2.6 times the measured."}, "notes": ["BoltzTraP2 interpolated the bands from 1740 irreducible k-points. The sums over the Fermi surface are at 300 K, without spin–orbit coupling. The plasma frequency is Drude's, unscreened. All electrons are taken to have one mean free path λ, which isn't calculated. Correlations that make electrons heavier are left out.", "These are the figures of the magnetic order that is given, and can change much with that order.", "The remaining notes are on the crystal's structure and ground state.", "r²SCAN can give a metal moments that are too large, or that the real one lacks, and can choose the wrong order.", "r²SCAN's large moments on Mn made several metals' volumes over 5% too large in our tests."], "caution": "The crystal's structure or ground state is in some doubt; see the notes after the results.", "structure": {"cell": {"a": 7.807, "b": 6.319, "c": 6.411, "beta": 127.32}, "sites": [["Mn", "4e", 0.2488, -0.0008, -0.0022], ["As", "4e", 0.3514, 0.6221, 0.1987], ["Se", "4e", 0.1613, 0.1102, 0.3234]], "relaxed_in": "r²SCAN", "starting_structure": "a calculated one from the Alexandria database"}, "values": {"plasma_frequency_eV": 2.36, "rms_fermi_velocity_1e5_m_per_s": 4.35, "resistivity_times_mean_free_path_1e-16_ohm_m2": 42.8, "lowest_plasma_frequency_eV": 2.02, "highest_plasma_frequency_eV": 2.73, "resistivity_times_mean_free_path_along_best_axis_1e-16_ohm_m2": 35.9, "resistivity_times_mean_free_path_along_worst_axis_1e-16_ohm_m2": 52.2, "spin_polarisation_of_current_percent": 100}, "ground_state": {"method": "r²SCAN", "program": "dft", "energy_above_hull_meV_per_atom": 175, "magnetic_order": "ferromagnetic"}, "notes_on_the_results": {"notes": ["The plasma frequency is 2.73 eV at 10° from the normal to the bc plane, 2.28 at 10° from c and 2.02 along b, with a root mean square of 2.36.", "The resistivity times λ is 35.9 × 10⁻¹⁶ Ω m² at 5° from the normal to the bc plane, 43.2 at 5° from c and 52.2 along b, with a harmonic mean of 42.8.", "The mean plasma frequency is 2.36 eV for the majority spin and 0.00 eV for the minority spin, which add in squares. In these sums the two spins have 0.24 and 0.00 states per eV and atom. With one relaxation time, the current's spin polarisation is 100%, in favour of the majority spin.", "The remaining notes are on the crystal's structure and ground state.", "The crystal's relaxation moved far from the starting structure.", "Another structure of this formula, one built by analogy with a form of NiAsSe, in space group P2_13, lies 9 meV per atom below the crystal."]}, "run_times": {"this_property": ["r²SCAN single point with band energies, 11 runs (12 atoms, 360 k-points, spin-polarised): from 35 s (bands at 90 k-points) to 74 s (bands at 320 k-points) on 16 vCPUs (AMD EPYC), summing to 12 min.", "BoltzTraP2, band interpolation and Boltzmann transport, 4 runs (12 atoms, 10 bands): from 5 s (90 irreducible k-points) to 15 s (1,740 irreducible k-points) on 4 vCPUs (Intel Xeon), summing to 33 s.", "Together these used 3.1 vCPU-hours."]}}